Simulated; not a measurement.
{"material": "amorphous Co₆₉Nb₁₇Si₁₄", "nominal_atomic_percent": {"Co": 69.0, "Nb": 17.0, "Si": 14.0}, "how_its_cells_were_made": "The learned potential PET-OMat-S 1.0 cooled 4 melts of about 100 atoms (starting temperature 2000 to 2300 K) at 23 to 25 K/ps, with its pressure corrected to DFT's, to 45% of their starting temperature, and then to 300 K in a few ps. VASP, in r²SCAN at one k-point, with collinear spin from a ferromagnetic start, then relaxed each glass's atoms and volume at 0 K. So fast a quench leaves more disorder than a real glass has, and the composition may really crystallise or unmix.", "cell": "Number 2 of 4. One cell's values scatter about the glass's.", "atoms_in_the_cell": {"Co": 69, "Nb": 17, "Si": 14}, "structure": {"method": "A learned potential's quench, relaxed in r²SCAN by VASP.", "cubic_cell_side_angstrom": 10.625, "positions_angstrom": {"Co": [[0.98, 10.54, 2.28], [9.97, 2.18, 5.9], [0.74, 3.87, 0.85], [1.16, 8.86, 5.77], [2.8, 5.49, 0.26], [7.83, 9.9, 5.26], [3.03, 7.75, 4.92], [5.56, 9.81, 1.97], [0.68, 2.82, 9.24], [10.21, 10.4, 6.04], [4.8, 4.32, 10.39], [0.48, 10.32, 10.36], [4.97, 4.83, 3.74], [7.35, 6.13, 3.35], [5.38, 8.85, 6.02], [2.78, 9.48, 9.49], [6.74, 7.05, 7.4], [9.03, 2.56, 8.41], [0.64, 9.09, 8.32], [4.75, 3.88, 5.96], [3.63, 6.11, 8.69], [10.61, 0.81, 8.18], [5.79, 4.84, 8.02], [2.88, 2.99, 0.25], [8.03, 1.68, 4.68], [6.86, 1.15, 8.78], [8.69, 10.48, 9.51], [6.7, 5.4, 5.53], [1.98, 0.02, 7.12], [1.37, 5.01, 9.16], [6.69, 4.63, 1.62], [3.12, 8.44, 7.35], [1.72, 8.69, 0.99], [9.57, 8.08, 4.93], [7.53, 8.08, 9.49], [3.67, 1.66, 6.05], [4.86, 1.82, 10.0], [8.91, 6.12, 6.3], [3.24, 9.25, 2.9], [10.06, 6.59, 8.81], [7.56, 0.37, 2.8], [2.87, 6.79, 2.5], [1.5, 2.26, 6.99], [9.25, 4.32, 4.55], [5.44, 2.5, 7.66], [1.23, 3.4, 4.84], [6.82, 0.94, 0.49], [2.29, 1.16, 9.23], [3.87, 0.72, 3.48], [0.72, 4.88, 3.01], [9.93, 8.68, 1.69], [7.88, 8.52, 3.07], [1.79, 7.37, 9.53], [9.7, 10.24, 3.73], [2.33, 4.66, 6.6], [2.08, 2.22, 2.54], [9.19, 4.4, 1.82], [5.92, 6.32, 9.89], [5.68, 9.77, 10.09], [6.22, 0.79, 6.24], [9.66, 4.48, 9.91], [5.65, 2.18, 4.48], [2.9, 4.37, 2.29], [9.57, 6.53, 3.14], [0.43, 6.0, 5.03], [9.45, 2.19, 0.16], [6.85, 9.6, 7.76], [6.36, 7.51, 1.29], [7.72, 9.34, 0.85]], "Nb": [[3.42, 0.31, 0.86], [4.52, 6.36, 6.33], [0.52, 6.4, 0.88], [5.13, 2.55, 1.91], [7.53, 3.35, 6.61], [1.51, 0.8, 4.59], [1.36, 6.75, 7.14], [4.41, 0.16, 8.05], [3.37, 3.44, 8.4], [10.13, 2.28, 3.05], [9.02, 8.48, 7.35], [0.99, 8.14, 3.4], [8.42, 6.46, 0.61], [5.18, 7.64, 3.51], [7.15, 3.48, 9.94], [10.37, 4.29, 7.16], [4.02, 7.9, 0.43]], "Si": [[9.82, 8.43, 10.07], [8.03, 5.54, 8.46], [8.4, 0.7, 7.11], [1.02, 1.63, 0.67], [5.78, 10.31, 4.2], [3.5, 2.97, 4.14], [7.26, 7.65, 5.29], [7.81, 2.53, 1.77], [7.1, 3.8, 3.8], [4.77, 5.7, 1.62], [3.52, 9.94, 5.44], [5.09, 8.13, 8.48], [9.39, 0.28, 1.36], [2.71, 5.47, 4.47]]}}, "density": {"method": "The volume that VASP's r²SCAN gave after the learned potential's quench.", "known_error": "Against 31 measured amorphous metals it was 3% high on average, and its root-mean-square error in a change was 9%.", "g_per_cm3": 8.36}}